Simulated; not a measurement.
{"formula": "NiPt3B2", "space_group": "C2/m", "property": "electric field gradients and quadrupole couplings", "method": {"name": "r²SCAN", "program": "our DFT code", "known_error": "These runs use's own PAW data, which differ from the ground state's."}, "notes": ["The gradients are for atoms at rest. Vzz is the tensor's principal value of largest size. A coupling is the size of eQVzz/h, for the isotope's tabulated quadrupole moment Q (Stone, IAEA, INDC(NDS)-0833, 2021). A site's number counts its element's sites in the structure's order.", "Spin–orbit coupling is left out, which can move the gradients at and beside Pt. In our tests it moved some heavy elements' by next to nothing, and Bi's in Bi₂Se₃ by over half."], "caution": "Some of these results are doubtful; see the notes after them.", "structure": {"cell": {"a": 12.099, "b": 3.434, "c": 7.454, "beta": 110.5}, "sites": [["Ni", "4i", 0.0648, 0, 0.1689], ["Pt", "4i", 0.1685, 0, 0.533], ["Pt", "4i", 0.304, 0, 0.9149], ["Pt", "4i", 0.4499, 0, 0.2958], ["B", "4i", 0.1132, 0, 0.9064], ["B", "4i", 0.3622, 0, 0.6649]], "relaxed_in": "r²SCAN", "starting_structure": "a calculated one from the Alexandria database"}, "values": {"sites": {"Ni": {"Vzz_1e21_V_per_m2": -3.3, "asymmetry": 0.05, "isotope": "61Ni", "quadrupole_coupling_size_MHz": 12.9, "highest_NQR_line_MHz": 6.47}, "Pt1": {"Vzz_1e21_V_per_m2": -8.66, "asymmetry": 0.02, "Vzz_axis": "along c"}, "Pt2": {"Vzz_1e21_V_per_m2": -16.9, "asymmetry": 0.09, "Vzz_axis": "towards a neighbouring B"}, "Pt3": {"Vzz_1e21_V_per_m2": -8.89, "asymmetry": 0.06, "Vzz_axis": "at 65° to its shortest bond (to B)"}, "B1": {"Vzz_1e21_V_per_m2": 0.43, "asymmetry": 0.38, "isotope": "11B", "quadrupole_coupling_size_MHz": 0.418, "highest_NQR_line_MHz": 0.214}, "B2": {"Vzz_1e21_V_per_m2": 0.16, "asymmetry": 0.15, "isotope": "11B", "quadrupole_coupling_size_MHz": 0.154, "highest_NQR_line_MHz": 0.077}}}, "ground_state": {"method": "r²SCAN", "program": "our DFT code", "energy_above_hull_meV_per_atom": 11, "magnetic_order": "none"}, "notes_on_the_results": {"notes": ["By Löwdin's projections in our DFT code, Pt1's d orbitals hold 8.87 electrons, and dxy + dx²−y² − (dxz + dyz)/2 − dz² is −0.02, with z along the axis of Vzz; Pt2's d orbitals hold 8.81 electrons, and dxy + dx²−y² − (dxz + dyz)/2 − dz² is +0.02, with z along the axis of Vzz; Pt3's d orbitals hold 8.87 electrons, and dxy + dx²−y² − (dxz + dyz)/2 − dz² is −0.07, with z along the axis of Vzz. These counts move charge from anions to cations, so they compare only between sites with like neighbours, and to about 0.03 electron. A positive imbalance makes Vzz more positive, but uneven p orbitals, which aren't counted, often outweigh it.", "The gradient at Pt1, Pt2 and Pt3 is what is left of large parts that cancel.", "The gradient at Ni is less sure than the known error says. In our repeats of gradients over 0.3 × 10²¹ V/m² that passed our other checks, our DFT code's and VASP's sizes differed by over a quarter at 17 of 48 sites of Ni, against 4% of the sites of most other elements.", "At Ni, B1 and B2, a coarser mesh of k-points may change the gradient by up to a quarter, or by 0.04 × 10²¹ V/m² where it is small.", "We haven't compared a gradient at Pt1, Pt2 and Pt3 with measurement, so the known error doesn't cover it."]}, "run_times": {"this_property": ["Our DFT code, r²SCAN single point with electric field gradients (12 atoms, 1,470 k-points): 29 s on 16 vCPUs (Intel Xeon).", "Our DFT code, r²SCAN single point with electric field gradients on a coarser k-mesh as a check (12 atoms, 756 k-points): 48 s on 4 vCPUs (Intel Xeon).", "Our DFT code, r²SCAN single point (12 atoms, 756 k-points): 19 s on 16 vCPUs (AMD EPYC).", "Together these used 16 vCPU-minutes."]}}